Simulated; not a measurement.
{"formula": "Y6Zn2S3", "space_group": "C2/m", "property": "Bader charges", "method": {"name": "r²SCAN, with Bader's analysis of the density", "program": "our DFT code", "known_error": "In our tests on over 100 crystals, our DFT code's and VASP's mean charges of an element differed by 0.01 e in the median, and by about 0.3 e at most, in perchlorates, where our DFT code's match a calculation with all the electrons."}, "notes": ["A Bader charge is not an oxidation state: in a salt it's usually smaller, and in an alloy it also counts how the atoms share the space.", "Our own script averages the atoms' charges, and gives any maximum of the density on a bond between two like atoms of a non-metal or metalloid to those atoms.", "Electrons between the atoms, as in an electride, count as an atom's unless the density has a maximum there."], "structure": {"cell": {"a": 6.729, "b": 11.624, "c": 7.197, "beta": 108.34}, "sites": [["Y", "4i", 0.2591, 0, 0.2682], ["Y", "8j", 0.2497, 0.3355, 0.2605], ["Zn", "4g", 0, 0.1634, 0], ["S", "2c", 0, 0, 0.5], ["S", "4h", 0, 0.3306, 0.5]], "relaxed_in": "r²SCAN", "starting_structure": "a calculated one from the Alexandria database"}, "values": {"mean_charges_e": {"Y": 1.51, "Zn": -1.96, "S": -1.72}, "mean_basin_volumes_Å3": {"Y": 19.3, "Zn": 34.7, "S": 27.2}}, "ground_state": {"method": "r²SCAN", "program": "our DFT code", "energy_above_hull_meV_per_atom": 91, "magnetic_order": "none"}, "run_times": {"this_property": ["Our DFT code, r²SCAN single point with Bader charges (11 atoms, 360 k-points): 12 s on 16 vCPUs (AMD EPYC)."]}}